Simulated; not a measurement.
{"formula": "AgTaO2F2", "space_group": "P2_1/m", "property": "relaxed structure and formation energy", "method": {"name": "r²SCAN", "program": "dft", "known_error": "On oxides and halides in our tests, it missed measured formation enthalpies by 0.07 eV per atom and volumes by 1% on average. Its competing phases and elements may have used one too. Put on one zero, their energies agreed within 0.13 meV per atom in nine of ten, but about one magnetic run in fifty ended in another state."}, "notes": ["The values with spin–orbit coupling rest on a further run, with no atom moved. All the others leave it out.", "The hull is built from a list of measured and predicted phases of these elements, in the same method. Most of those were relaxed by a learned potential and then loosely by DFT, which in a few left the potential's cell as it was.", "In our tests the cohesive energies of 22 transition metals missed by 0.4 eV per atom on average, and a compound carries its elements' errors in proportion.", "A label such as O1 counts that element's sites, in the structure's order.", "The formation energy is relative to fcc Ag, bcc Ta, O₂ molecules and F₂ molecules.", "Our list of phases has no other structure of this formula, so none was compared.", "r²SCAN puts Cu's and Ag's filled d levels too high, so such a compound's gap is typically 0.8 to 1.5 eV too narrow, and can close."], "caution": "Some of these results are doubtful; see the notes after them.", "values": {"formation_energy_eV_per_atom": -2.562, "energy_above_hull_meV_per_atom": 19, "cohesive_energy_eV_per_atom": 5.61, "band_gap_eV": 3.02, "gap_is_direct": false, "least_direct_gap_eV": 3.17, "density_g_per_cm3": 6.9, "volume_Å3_per_atom": 14.4, "magnetic_order": "none", "formation_energy_with_spin_orbit_eV_per_atom": -2.557, "band_gap_with_spin_orbit_eV": 2.95, "least_direct_gap_with_spin_orbit_eV": 3.08, "dimensions_of_bonding": 3, "is_polar": false, "nearest_neighbours_Å": {"Ta–O": 1.78, "Ta–F": 1.93, "Ag–O": 2.24}, "neighbours": {"Ag": "3 O (1 at 2.24 and 2 at 2.64 Å), 3 F (1 at 2.33 and 2 at 2.59 Å) and 2 Ag at 2.90 Å [AgO₃F₃ octahedron, uneven bonds, angles 76 to 108°]", "Ta": "4 O (1 at 1.78, 2 at 1.97 and 1 at 2.35 Å) and 2 F at 1.93 and 1.96 Å [TaO₄F₂ octahedron, uneven bonds, angles 74 to 106°]", "O1": "1 Ta at 1.78 Å and 3 Ag (1 at 2.24 and 2 at 2.64 Å)", "O2": "3 Ta (2 at 1.97 and 1 at 2.35 Å, the nearest two 149° apart)", "F1": "1 Ta at 1.93 Å and 1 Ag at 2.33 Å (Ta–F–Ag 143°)", "F2": "1 Ta at 1.96 Å and 2 Ag at 2.59 Å"}, "shortest_distances_of_other_pairs_Å": {"Ta–Ta": 3.45, "Ag–Ta": 3.83}, "lowest_mixture_of_other_formulas": [{"formula": "TaO2F", "space_group": "P3_121", "share_of_atoms": 0.593, "formation_energy_eV_per_atom": -3.283, "structure_is_from": "our own calculations"}, {"formula": "Ag3TaF8", "space_group": "C2/c", "share_of_atoms": 0.222, "formation_energy_eV_per_atom": -2.383, "structure_is_by_analogy": true}, {"formula": "Ag2F", "space_group": "P-3m1", "share_of_atoms": 0.111, "formation_energy_eV_per_atom": -0.847, "structure_is_from": "the Materials Project"}, {"formula": "AgO", "space_group": "P2_1/c", "share_of_atoms": 0.074, "formation_energy_eV_per_atom": -0.156, "structure_is_from": "the Materials Project"}], "energy_above_that_mixture_meV_per_atom": 19}, "structure": {"cell": {"a": 6.184, "b": 3.795, "c": 7.375, "beta": 86.86}, "sites": [["Ag", "2e", 0.1228, 0.25, 0.3874], ["Ta", "2e", 0.3448, 0.25, 0.8616], ["O", "2e", 0.1549, 0.25, 0.6881], ["O", "2e", 0.5944, 0.25, 0.0902], ["F", "2e", 0.1421, 0.25, 1.0703], ["F", "2e", 0.6052, 0.25, 0.6981]], "relaxed_in": "r²SCAN", "before_relaxation": {"source": "a calculated one from the Open Quantum Materials Database", "space_group": "P2_1/m", "cell": {"a": 6.348, "b": 3.789, "c": 7.103, "beta": 104.82}, "sites": [["Ag", "2e", 0.0851, 0.25, 0.2628], ["Ta", "2e", 0.3711, 0.25, 0.8028], ["O", "2e", 0.1782, 0.25, 0.5741], ["O", "2e", 0.5823, 0.25, 0.1213], ["F", "2e", 0.1374, 0.25, 0.9483], ["F", "2e", 0.6333, 0.25, 0.7107]]}}, "notes_on_the_results": {"notes": ["DFT reaches this structure both by itself and after a learned potential has taken the relaxation's first steps. No distortion of lower symmetry was looked for, except any that an order of spins or orbitals brings, so the crystal may be unstable against one.", "The crystal's relaxation moved far from the starting structure.", "Through its 3 O and 3 F, Ag shares edges with 4 Ag, and corners with 6 Ta. Through its 4 O and 2 F, Ta shares edges with 2 Ta, and corners with 6 Ag and 2 Ta (Ta–O–Ta 149°).", "No moments survive from a start with parallel spins.", "The band gap is indirect, from the zone-boundary point k = (0, 0, 0.5) to Γ. The least direct gap lies at Γ. Here k is in the reciprocal axes of the conventional cell."]}, "run_times": {"relaxation_and_ground_state": ["The learned potential PET-MAD, first guess at the structure, which DFT may not use (12 atoms): 15 s on 4 vCPUs (AMD EPYC).", "r²SCAN single point, 4 runs (12 atoms): from 8 s (40 k-points) to 14 s (210 k-points) on 4 vCPUs (AMD EPYC), summing to 46 s.", "r²SCAN relaxation, 3 runs (12 atoms): from 9 s (40 k-points, 2 steps) to 26 s (36 k-points, 14 steps) on 4 vCPUs (AMD EPYC), summing to 52 s.", "r²SCAN single point with band energies (12 atoms, 60 k-points, bands at 118 k-points): 9 s on 16 vCPUs (AMD EPYC).", "r²SCAN single point with band energies (12 atoms, 60 k-points, bands at 10 k-points): 9 s on 4 vCPUs (AMD EPYC).", "r²SCAN+SOC single point with band energies (12 atoms, 40 k-points, bands at 14 k-points): 8 s on 16 vCPUs (AMD EPYC).", "Together these used 13 vCPU-minutes."]}}